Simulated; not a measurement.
{"formula": "Li2NiO2", "space_group": "P-3m1", "property": "relaxed structure and formation energy", "method": {"name": "r²SCAN+U (U = 2.4 eV on Ni)", "program": "dft", "known_error": "On oxides and halides with a U in our tests, it missed measured formation enthalpies by 0.03 eV per atom and volumes by 1% on average. Its competing phases and elements may have used any of our builds. Put on one zero, their energies agreed within 0.13 meV per atom in nine of ten, but about one magnetic run in fifty ended in another state."}, "notes": ["A learned potential took the relaxation's first steps, and DFT finished it. No distortion of lower symmetry was looked for, except any that an order of spins or orbitals brings, so the crystal may be unstable against one.", "The hull is built from a list of measured and predicted phases of these elements, in the same method. Most of those were relaxed by a learned potential and then loosely by DFT, which in a few left the potential's cell as it was.", "The energies of the metals with a U, and of O₂, F₂ and Cl₂, each have a shift that is fitted to measured formation enthalpies.", "The formation energy is relative to bcc Li, Ni's fitted energy and O₂'s fitted energy.", "Its gap is called direct or indirect in the zone of the magnetic cell, which is twice as large as the crystal's primitive cell and folds its bands.", "In our tests on oxides of divalent Mn or Ni, the gap in r²SCAN with a U was mostly too narrow, by up to 1.8 eV.", "r²SCAN+U can choose the wrong magnetic order, or give one to a crystal that really has none."], "values": {"formation_energy_eV_per_atom": -1.713, "energy_above_hull_meV_per_atom": 0, "band_gap_eV": 3.91, "gap_is_direct": false, "least_direct_gap_eV": 4.07, "density_g_per_cm3": 4.18, "volume_Å3_per_atom": 8.31, "magnetic_order": "antiferromagnetic", "kind_of_order_is_decided_in_this_method": true, "net_moment_μB_per_formula_unit": 0.0, "dimensions_of_bonding": 3, "is_polar": false, "nearest_neighbours_Å": {"Li–O": 1.89, "Ni–O": 2.14}, "neighbours": {"Li": "4 O (3 at 1.89 and 1 at 2.05 Å), 3 Li at 2.28 Å and 3 Ni at 2.53 Å [LiO₄ tetrahedron]", "Ni": "6 O at 2.14 Å and 6 Li at 2.53 Å [NiO₆ octahedron]", "O": "4 Li (3 at 1.89 and 1 at 2.05 Å) and 3 Ni at 2.14 Å"}, "shortest_distances_of_other_pairs_Å": {"Ni–Ni": 3.09}, "lowest_mixture_of_other_formulas": [{"formula": "Li2O", "space_group": "Fm-3m", "share_of_atoms": 0.6, "formation_energy_eV_per_atom": -2.031, "structure_is_from": "the Materials Project"}, {"formula": "NiO", "space_group": "Fm-3m", "share_of_atoms": 0.4, "formation_energy_eV_per_atom": -1.234, "structure_is_from": "the Materials Project"}], "energy_above_that_mixture_meV_per_atom": 0}, "measured": ["Measured on Li2NiO2 (Immm): volume 9.39 Å³/atom (diffraction)."], "structure": {"cell": {"a": 3.089, "c": 5.026}, "sites": [["Li", "2d", "1/3", "2/3", 0.3582], ["Ni", "1a", 0, 0, 0], ["O", "2d", "1/3", "2/3", 0.7652]], "relaxed_in": "r²SCAN+U (U = 2.4 eV on Ni)", "before_relaxation": {"source": "a calculated one from the Materials Project", "space_group": "P-3m1", "cell": {"a": 3.09, "c": 4.989}, "sites": [["Li", "2d", "1/3", "2/3", 0.3578], ["Ni", "1a", 0, 0, 0], ["O", "2d", "1/3", "2/3", 0.766]]}}, "notes_on_the_results": {"notes": ["Through its 4 O, Li shares edges with 3 Li and 3 Ni, and corners with 6 Li (Li–O–Li 110°) and 6 Ni. Through its 6 O, Ni shares edges with 6 Li and 6 Ni, and corners with 12 Li.", "Another structure of this formula, a measured one (COD 1538527) in space group Immm, lies 56 meV per atom above the crystal.", "The relaxed crystal is itself among the listed phases, one from the Materials Project, and the Materials Project or the COD lists a sample in its space group.", "Occupations of the d shells' natural orbitals, out of 1 for each spin, with U = 2.4 eV on Ni: Ni, majority 1.00 × 5 and minority 1.00 × 3, 0.15 × 2."]}, "run_times": {"relaxation_and_ground_state": ["r²SCAN+U single point, 4 runs (spin-polarised): from 5 s (5 atoms, 243 k-points) to 6 s (10 atoms, 588 k-points) on 4 vCPUs, summing to 22 s.", "r²SCAN+U relaxation (5 atoms, 243 k-points, spin-polarised, 6 steps): 4 s on 4 vCPUs (AMD EPYC 9R45).", "r²SCAN+U single point, 9 runs (light settings): from 4 s (5 atoms, 243 k-points) to 13 s (20 atoms, 72 k-points, spin-polarised) on 4 vCPUs (AMD EPYC), summing to 71 s.", "r²SCAN+U single point with band energies (10 atoms, 588 k-points, bands at 96 k-points, spin-polarised): 7 s on 16 vCPUs (Intel Xeon).", "r²SCAN+U single point with band energies, 2 runs (10 atoms, 588 k-points, spin-polarised): 9 s (bands at 15 k-points) and 12 s (bands at 34 k-points) on 4 vCPUs (Intel Xeon 6975P-C).", "Together these used 9.7 vCPU-minutes."]}}